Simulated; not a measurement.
{"formula": "TiFeRhGa", "space_group": "F-43m", "property": "band gap", "method": {"name": "HSE06, without phonons or spin–orbit coupling", "program": "dft", "known_error": "In our tests on 44 magnetic insulators of 3d metals, HSE06 missed the measured gap, mostly an edge of absorption, by 0.7 eV on average, and was usually too wide."}, "notes": ["Whether the gap is direct is judged in the zone of the magnetic cell, which is twice as large as the crystal's primitive cell and folds its bands.", "HSE06 can open a false gap in a magnetic chalcogenide, pnictide or intermetallic compound of V, Cr, Fe, Co or Ni that is really a metal, or make a real gap far too wide: in one of our tests three times the measured one.", "The remaining notes are on the crystal's structure and ground state.", "r²SCAN puts the magnetic metals Cr, Fe and Co too low in energy beside many of their compounds, so one that has been made can seem unstable, most of all where that element is among its competing phases.", "r²SCAN can give a metal moments that are too large, or that the real one lacks, and can choose the wrong order."], "values": {"band_gap_eV": 0.24, "gap_type": "indirect", "least_direct_gap_eV": 0.34}, "structure": {"cell": {"a": 5.943}, "sites": [["Ti", "4a", 0, 0, 0], ["Fe", "4c", 0.25, 0.25, 0.25], ["Rh", "4d", 0.75, 0.75, 0.75], ["Ga", "4b", 0.5, 0.5, 0.5]], "relaxed_in": "r²SCAN", "starting_structure": "a calculated one from the Open Quantum Materials Database"}, "ground_state": {"method": "r²SCAN", "program": "dft", "energy_above_hull_meV_per_atom": 24, "band_gap_eV": 0.0, "magnetic_order": "antiferromagnetic"}, "run_times": {"this_property": ["HSE06 single point with band energies, 3 runs (8 atoms, 196 k-points, spin-polarised): from 85 s (bands at 1 k-point) to 91 s (bands at 5 k-points) on 16 vCPUs (AMD EPYC), summing to 4.4 min.", "HSE06 single point (8 atoms, 196 k-points, spin-polarised): 4.0 min on 16 vCPUs (Intel Xeon).", "Together these used 2.2 vCPU-hours."]}}